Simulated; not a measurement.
{"formula": "Zn4In2O7", "space_group": "P6_3/mmc", "property": "elastic stiffness", "method": {"name": "r²SCAN, from the stresses under strains of about 1% with the atoms relaxed, at 0 K", "program": "dft", "known_error": "In our tests of r²SCAN on semiconductors and insulators without moments, the bulk modulus was typically 6% from the measured one (167 crystals), and the shear modulus 4%, mostly too high (57)."}, "notes": ["The constants are the independent ones, in Voigt's notation, with x along a and y in the plane of a and b.", "The first three moduli are a polycrystal's, as Hill's means of Reuss's and Voigt's bounds, and they give the sound speeds and the Debye temperature. The hydrostatic bulk modulus is a single crystal's, in the limit of zero pressure. The minimum conductivity is Cahill's estimate of what vibrations alone would carry in the same solid fully disordered, at high temperature, and isn't the crystal's.", "An elastically stable crystal can still have unstable vibrations.", "The remaining notes are on the crystal's structure and ground state.", "The gap of an oxide of Zn, Cd, In or tetravalent Sn in r²SCAN is often half the real one."], "values": {"bulk_modulus_GPa": 151, "shear_modulus_GPa": 48.0, "young_modulus_GPa": 130, "poisson_ratio": 0.36, "elastically_stable": true, "elastic_constants_GPa": {"C11": 232, "C12": 152, "C13": 94.7, "C33": 223, "C44": 45.7}, "density_g_per_cm3": 6.11, "hydrostatic_bulk_modulus_GPa": 150, "bulk_modulus_bounds_GPa": [150, 152], "shear_modulus_bounds_GPa": [46.7, 49.3], "universal_anisotropy_index": 0.3, "bulk_over_shear_modulus": 3.15, "young_moduli_along_x_y_z_GPa": [127, 127, 176], "linear_compressibilities_along_x_y_z_per_TPa": [1.9, 1.9, 2.88], "longitudinal_sound_speed_km_per_s": 5.93, "transverse_sound_speed_km_per_s": 2.8, "mean_sound_speed_km_per_s": 3.15, "debye_temperature_K": 403, "minimum_lattice_thermal_conductivity_W_per_m_K": 1.2}, "structure": {"cell": {"a": 3.388, "c": 33.008}, "sites": [["Zn", "4e", 0, 0, 0.1665], ["Zn", "4f", "1/3", "2/3", 0.0906], ["In", "2a", 0, 0, 0], ["In", "2c", "1/3", "2/3", 0.25], ["O", "2b", 0, 0, 0.25], ["O", "4e", 0, 0, 0.1071], ["O", "4f", "1/3", "2/3", 0.0314], ["O", "4f", "1/3", "2/3", 0.1836]], "relaxed_in": "r²SCAN", "starting_structure": "a calculated one from the Alexandria database"}, "ground_state": {"method": "r²SCAN", "program": "dft", "energy_above_hull_meV_per_atom": 79, "magnetic_order": "none"}, "run_times": {"this_property": ["r²SCAN relaxation in a fixed cell for the elastic constants, 5 runs (26 atoms, 81 k-points): from 9 s (2 steps) to 26 s (5 steps) on 16 vCPUs (AMD EPYC), summing to 77 s."]}}